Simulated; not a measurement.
{"material": "amorphous Sn₀.₆Sc₀.₄O₁.₈ on 4H-SiC", "family": "amorphous insulators on GaN and silicon carbide", "design": {"channel": "4H-SiC", "host": "Sn", "guest": "Sc", "share": 0.4, "nitrogen": 0}, "what": "one periodic stack of amorphous Sn₀.₆Sc₀.₄O₁.₈ and 4H-SiC(0001), with two interfaces", "formula": "Sc14Sn21C120H24O75Si120", "method": "Quenched from the melt with the learned potential PET-MAD, and partly relaxed in r²SCAN with the channel's inner planes held. The barriers use this stack's line-up, HSE06 edges for the channel, and dielectric-dependent PBE0 edges for the vibrating glass. The channel is two mirrored halves, whose backs are capped with hydrogen and face each other across a gap.", "check_against_measurements": {"summary": "Barriers for holes were compared with 18 photoemission values from three groups, mostly of simple oxides on GaN. A change of insulator within one group's values was 0.63 eV off, against 1.03 eV for predicting no change, but among the metal oxides alone it was hardly better than predicting no change. Barriers for electrons failed the same check (1.6 eV off, no better than no change), and oxynitrides, the interface's own dipole and the other properties are unchecked.", "properties": {"barrier for holes": {"bar": "missed, with an error in a change of 0.63 eV, where 0.5 was allowed and predicting no change gives 1.03", "least_change_taken_as_resolved": "0.65 eV"}}, "failed": {"barrier for electrons": "an error in a change of 1.63 eV, against a bar of 0.50 and 1.60 for predicting no change"}}, "known_limit": "Against 12 measured cases on GaN and SiC, ten of this method's conduction edges were within about 0.8 eV, as often high as low. MgO's was about 3 eV too low, and that of an oxide of Al and Ti 1.5 eV too high. So a change in the barrier for electrons between insulators was no better than predicting none.", "caveats": ["By our own rule, a cell is partly crystallised if its cations' strongest Bragg peak is over half a perfect crystal's. Glassy ones have 0.15 to 0.4 of it, and some lie between.", "The hybrid's gaps of these glasses can miss those of real films by about 2 eV either way. Silica's is 9.9 eV against a measured 8.9 (Afanas'ev and Stesmans, 2000), and MgO's barriers on GaN are 2.3 eV for holes and 0.1 for electrons, against a measured 1.2 and 2.8 (Supardan and colleagues, 2019)."], "quench_ps": 13.8, "partly_crystallised": false, "strongest_bragg_peak_of_the_cations": 0.317, "barriers_ev": {"electrons": -0.808, "holes": 1.642}, "r2scan_gap_at_one_k_point_ev": 0.013, "largest_force_left_ev_angstrom": 0.073, "structure_from_learned_potential": {"lattice_angstrom": [[9.228, 5.328, 0.0], [-9.228, 5.328, 0.0], [0.0, 0.0, 44.125]], "sites_fractional": [["Si", 0.9998, 0.5024, 0.6213], ["Si", 0.1674, 0.8338, 0.6233], ["Si", 0.9965, 0.0002, 0.6228], ["Si", 0.1623, 0.3336, 0.6232], ["Si", 0.3294, 0.6663, 0.6213], ["Si", 0.3327, 0.1647, 0.6231], ["Si", 0.498, 0.5017, 0.6204], ["Si", 0.6704, 0.8356, 0.6207], ["Si", 0.4986, 0.998, 0.6209], ["Si", 0.6668, 0.3353, 0.6202], ["Si", 0.8302, 0.6651, 0.6223], ["Si", 0.8313, 0.1685, 0.6209], ["C", 0.1653, 0.6678, 0.6065], ["C", 0.3322, 0.9996, 0.607], ["C", 0.1657, 0.167, 0.6085], ["C", 0.3294, 0.4989, 0.6071], ["C", 0.4998, 0.8314, 0.6067], ["C", 0.4981, 0.3333, 0.607], ["C", 0.6666, 0.6675, 0.606], ["C", 0.8335, 0.0031, 0.6065], ["C", 0.6654, 0.1673, 0.6062], ["C", 0.8334, 0.5015, 0.6064], ["C", 0.9987, 0.8336, 0.6084], ["C", 0.998, 0.334, 0.6068], ["Si", 0.1664, 0.6671, 0.5644], ["Si", 0.3327, 0.9999, 0.5647], ["Si", 0.1666, 0.1668, 0.5653], ["Si", 0.3322, 0.4995, 0.5645], ["Si", 0.4997, 0.8326, 0.5643], ["Si", 0.4992, 0.3329, 0.5644], ["Si", 0.6669, 0.6669, 0.5641], ["Si", 0.8336, 0.0007, 0.5642], ["Si", 0.6665, 0.1669, 0.564], ["Si", 0.8335, 0.5006, 0.5642], ["Si", 0.9999, 0.8334, 0.5652], ["Si", 0.9998, 0.3334, 0.5644], ["C", 0.1667, 0.5, 0.5499], ["C", 0.3333, 0.8333, 0.5499], ["C", 0.1667, 1.0, 0.5499], ["C", 0.3333, 0.3333, 0.5499], ["C", 0.5, 0.6667, 0.5499], ["C", 0.5, 0.1667, 0.5499], ["C", 0.6667, 0.5, 0.5499], ["C", 0.8333, 0.8333, 0.5499], ["C", 0.6667, 1.0, 0.5499], ["C", 0.8333, 0.3333, 0.5499], ["C", 0.0, 0.6667, 0.5499], ["C", 0.0, 0.1667, 0.5499], ["Si", 0.1667, 0.5, 0.5069], ["Si", 0.3333, 0.8333, 0.5069], ["Si", 0.1667, 1.0, 0.5069], ["Si", 0.3333, 0.3333, 0.5069], ["Si", 0.5, 0.6667, 0.5069], ["Si", 0.5, 0.1667, 0.5069], ["Si", 0.6667, 0.5, 0.5069], ["Si", 0.8333, 0.8333, 0.5069], ["Si", 0.6667, 1.0, 0.5069], ["Si", 0.8333, 0.3333, 0.5069], ["Si", 0.0, 0.6667, 0.5069], ["Si", 0.0, 0.1667, 0.5069], ["C", 0.1667, 0.6667, 0.4926], ["C", 0.3333, 0.0, 0.4926], ["C", 0.1667, 0.1667, 0.4926], ["C", 0.3333, 0.5, 0.4926], ["C", 0.5, 0.8333, 0.4926], ["C", 0.5, 0.3333, 0.4926], ["C", 0.6667, 0.6667, 0.4926], ["C", 0.8333, 0.0, 0.4926], ["C", 0.6667, 0.1667, 0.4926], ["C", 0.8333, 0.5, 0.4926], ["C", 0.0, 0.8333, 0.4926], ["C", 0.0, 0.3333, 0.4926], ["Si", 0.1667, 0.6667, 0.4499], ["Si", 0.3333, 0.0, 0.4499], ["Si", 0.1667, 0.1667, 0.4499], ["Si", 0.3333, 0.5, 0.4499], ["Si", 0.5, 0.8333, 0.4499], ["Si", 0.5, 0.3333, 0.4499], ["Si", 0.6667, 0.6667, 0.4499], ["Si", 0.8333, 0.0, 0.4499], ["Si", 0.6667, 0.1667, 0.4499], ["Si", 0.8333, 0.5, 0.4499], ["Si", 0.0, 0.8333, 0.4499], ["Si", 0.0, 0.3333, 0.4499], ["C", 1.0, 0.5, 0.4357], ["C", 0.1667, 0.8333, 0.4357], ["C", 0.0, 0.0, 0.4357], ["C", 0.1667, 0.3333, 0.4357], ["C", 0.3333, 0.6667, 0.4357], ["C", 0.3333, 0.1667, 0.4357], ["C", 0.5, 0.5, 0.4357], ["C", 0.6667, 0.8333, 0.4357], ["C", 0.5, 1.0, 0.4357], ["C", 0.6667, 0.3333, 0.4357], ["C", 0.8333, 0.6667, 0.4357], ["C", 0.8333, 0.1667, 0.4357], ["Si", 1.0, 0.5, 0.3928], ["Si", 0.1667, 0.8333, 0.3928], ["Si", 0.0, 0.0, 0.3928], ["Si", 0.1667, 0.3333, 0.3928], ["Si", 0.3333, 0.6667, 0.3928], ["Si", 0.3333, 0.1667, 0.3928], ["Si", 0.5, 0.5, 0.3928], ["Si", 0.6667, 0.8333, 0.3928], ["Si", 0.5, 1.0, 0.3928], ["Si", 0.6667, 0.3333, 0.3928], ["Si", 0.8333, 0.6667, 0.3928], ["Si", 0.8333, 0.1667, 0.3928], ["C", 0.1667, 0.6667, 0.3785], ["C", 0.3333, 0.0, 0.3785], ["C", 0.1667, 0.1667, 0.3785], ["C", 0.3333, 0.5, 0.3785], ["C", 0.5, 0.8333, 0.3785], ["C", 0.5, 0.3333, 0.3785], ["C", 0.6667, 0.6667, 0.3785], ["C", 0.8333, 0.0, 0.3785], ["C", 0.6667, 0.1667, 0.3785], ["C", 0.8333, 0.5, 0.3785], ["C", 0.0, 0.8333, 0.3785], ["C", 0.0, 0.3333, 0.3785], ["H", 0.1667, 0.6667, 0.3543], ["H", 0.3333, 0.0, 0.3543], ["H", 0.1667, 0.1667, 0.3543], ["H", 0.3333, 0.5, 0.3543], ["H", 0.5, 0.8333, 0.3543], ["H", 0.5, 0.3333, 0.3543], ["H", 0.6667, 0.6667, 0.3543], ["H", 0.8333, 0.0, 0.3543], ["H", 0.6667, 0.1667, 0.3543], ["H", 0.8333, 0.5, 0.3543], ["H", 0.0, 0.8333, 0.3543], ["H", 0.0, 0.3333, 0.3543], ["Si", 0.0013, 0.5024, 0.999], ["Si", 0.1686, 0.8395, 0.9972], ["Si", 0.0032, 0.0032, 0.998], ["Si", 0.1671, 0.3363, 0.0012], ["Si", 0.3355, 0.6713, 0.0007], ["Si", 0.332, 0.17, 0.9999], ["Si", 0.5033, 0.5066, 0.0009], ["Si", 0.6671, 0.8396, 0.9981], ["Si", 0.5013, 0.0036, 0.9993], ["Si", 0.6695, 0.3398, 0.9995], ["Si", 0.8346, 0.6702, 0.9987], ["Si", 0.8341, 0.1693, 0.9998], ["C", 0.1671, 0.6711, 0.013], ["C", 0.3342, 0.0039, 0.0135], ["C", 0.1669, 0.1688, 0.0149], ["C", 0.3355, 0.504, 0.0149], ["C", 0.5017, 0.8376, 0.0146], ["C", 0.5012, 0.3368, 0.0138], ["C", 0.6689, 0.6729, 0.0137], ["C", 0.8356, 0.0031, 0.0132], ["C", 0.6679, 0.1716, 0.014], ["C", 0.8353, 0.5039, 0.0142], ["C", 0.0015, 0.8359, 0.0132], ["C", 0.9998, 0.3358, 0.0144], ["Si", 0.1663, 0.6678, 0.0562], ["Si", 0.3331, 0.0003, 0.0564], ["Si", 0.1663, 0.1664, 0.057], ["Si", 0.3339, 0.5007, 0.0572], ["Si", 0.5007, 0.8342, 0.0568], ["Si", 0.5002, 0.3335, 0.0568], ["Si", 0.6673, 0.6683, 0.0565], ["Si", 0.8339, 0.0004, 0.0562], ["Si", 0.6669, 0.1676, 0.0566], ["Si", 0.8339, 0.5007, 0.0566], ["Si", 0.0005, 0.8337, 0.056], ["Si", 0.9995, 0.3335, 0.0569], ["C", 0.1667, 0.5, 0.0712], ["C", 0.3333, 0.8333, 0.0712], ["C", 0.1667, 1.0, 0.0712], ["C", 0.3333, 0.3333, 0.0712], ["C", 0.5, 0.6667, 0.0712], ["C", 0.5, 0.1667, 0.0712], ["C", 0.6667, 0.5, 0.0712], ["C", 0.8333, 0.8333, 0.0712], ["C", 0.6667, 1.0, 0.0712], ["C", 0.8333, 0.3333, 0.0712], ["C", 0.0, 0.6667, 0.0712], ["C", 0.0, 0.1667, 0.0712], ["Si", 0.1667, 0.5, 0.1141], ["Si", 0.3333, 0.8333, 0.1141], ["Si", 0.1667, 1.0, 0.1141], ["Si", 0.3333, 0.3333, 0.1141], ["Si", 0.5, 0.6667, 0.1141], ["Si", 0.5, 0.1667, 0.1141], ["Si", 0.6667, 0.5, 0.1141], ["Si", 0.8333, 0.8333, 0.1141], ["Si", 0.6667, 1.0, 0.1141], ["Si", 0.8333, 0.3333, 0.1141], ["Si", 0.0, 0.6667, 0.1141], ["Si", 0.0, 0.1667, 0.1141], ["C", 0.1667, 0.6667, 0.1284], ["C", 0.3333, 0.0, 0.1284], ["C", 0.1667, 0.1667, 0.1284], ["C", 0.3333, 0.5, 0.1284], ["C", 0.5, 0.8333, 0.1284], ["C", 0.5, 0.3333, 0.1284], ["C", 0.6667, 0.6667, 0.1284], ["C", 0.8333, 0.0, 0.1284], ["C", 0.6667, 0.1667, 0.1284], ["C", 0.8333, 0.5, 0.1284], ["C", 0.0, 0.8333, 0.1284], ["C", 0.0, 0.3333, 0.1284], ["Si", 0.1667, 0.6667, 0.1712], ["Si", 0.3333, 0.0, 0.1712], ["Si", 0.1667, 0.1667, 0.1712], ["Si", 0.3333, 0.5, 0.1712], ["Si", 0.5, 0.8333, 0.1712], ["Si", 0.5, 0.3333, 0.1712], ["Si", 0.6667, 0.6667, 0.1712], ["Si", 0.8333, 0.0, 0.1712], ["Si", 0.6667, 0.1667, 0.1712], ["Si", 0.8333, 0.5, 0.1712], ["Si", 0.0, 0.8333, 0.1712], ["Si", 0.0, 0.3333, 0.1712], ["C", 1.0, 0.5, 0.1853], ["C", 0.1667, 0.8333, 0.1853], ["C", 0.0, 0.0, 0.1853], ["C", 0.1667, 0.3333, 0.1853], ["C", 0.3333, 0.6667, 0.1853], ["C", 0.3333, 0.1667, 0.1853], ["C", 0.5, 0.5, 0.1853], ["C", 0.6667, 0.8333, 0.1853], ["C", 0.5, 1.0, 0.1853], ["C", 0.6667, 0.3333, 0.1853], ["C", 0.8333, 0.6667, 0.1853], ["C", 0.8333, 0.1667, 0.1853], ["Si", 1.0, 0.5, 0.2282], ["Si", 0.1667, 0.8333, 0.2282], ["Si", 0.0, 0.0, 0.2282], ["Si", 0.1667, 0.3333, 0.2282], ["Si", 0.3333, 0.6667, 0.2282], ["Si", 0.3333, 0.1667, 0.2282], ["Si", 0.5, 0.5, 0.2282], ["Si", 0.6667, 0.8333, 0.2282], ["Si", 0.5, 1.0, 0.2282], ["Si", 0.6667, 0.3333, 0.2282], ["Si", 0.8333, 0.6667, 0.2282], ["Si", 0.8333, 0.1667, 0.2282], ["C", 0.1667, 0.6667, 0.2425], ["C", 0.3333, 0.0, 0.2425], ["C", 0.1667, 0.1667, 0.2425], ["C", 0.3333, 0.5, 0.2425], ["C", 0.5, 0.8333, 0.2425], ["C", 0.5, 0.3333, 0.2425], ["C", 0.6667, 0.6667, 0.2425], ["C", 0.8333, 0.0, 0.2425], ["C", 0.6667, 0.1667, 0.2425], ["C", 0.8333, 0.5, 0.2425], ["C", 0.0, 0.8333, 0.2425], ["C", 0.0, 0.3333, 0.2425], ["H", 0.1667, 0.6667, 0.2668], ["H", 0.3333, 0.0, 0.2668], ["H", 0.1667, 0.1667, 0.2668], ["H", 0.3333, 0.5, 0.2668], ["H", 0.5, 0.8333, 0.2668], ["H", 0.5, 0.3333, 0.2668], ["H", 0.6667, 0.6667, 0.2668], ["H", 0.8333, 0.0, 0.2668], ["H", 0.6667, 0.1667, 0.2668], ["H", 0.8333, 0.5, 0.2668], ["H", 0.0, 0.8333, 0.2668], ["H", 0.0, 0.3333, 0.2668], ["O", 0.9707, 0.3496, 0.9011], ["Sn", 0.5207, 0.9084, 0.742], ["Sn", 0.3294, 0.3568, 0.9394], ["Sn", 0.8336, 0.8497, 0.8913], ["Sc", 0.8537, 0.2257, 0.7503], ["Sc", 0.958, 0.4421, 0.8061], ["O", 0.0144, 0.0057, 0.9616], ["Sc", 0.0617, 0.9327, 0.7492], ["O", 0.1777, 0.8535, 0.9602], ["O", 0.0242, 0.6585, 0.839], ["O", 0.9603, 0.1774, 0.7147], ["Sn", 0.3345, 0.1279, 0.704], ["Sn", 0.163, 0.0024, 0.933], ["O", 0.1646, 0.7012, 0.8956], ["O", 0.9771, 0.1645, 0.8554], ["O", 0.6852, 0.841, 0.6575], ["O", 0.97, 0.2732, 0.7892], ["O", 0.3104, 0.0816, 0.8444], ["O", 0.0825, 0.5101, 0.7152], ["O", 0.8237, 0.1684, 0.9624], ["Sn", 0.2181, 0.7572, 0.8006], ["O", 0.1707, 0.3434, 0.9649], ["O", 0.3533, 0.1759, 0.7515], ["O", 0.1313, 0.0516, 0.7129], ["O", 0.1487, 0.9071, 0.7952], ["O", 0.8157, 0.3838, 0.7691], ["O", 0.5216, 0.6237, 0.8274], ["O", 0.8585, 0.8537, 0.7296], ["O", 0.2838, 0.4868, 0.9116], ["O", 0.3381, 0.1629, 0.6594], ["Sc", 0.9538, 0.564, 0.7392], ["O", 0.1245, 0.1343, 0.78], ["O", 0.3968, 0.9017, 0.7773], ["Sc", 0.591, 0.2897, 0.7512], ["O", 0.8267, 0.6652, 0.9621], ["O", 0.0063, 0.506, 0.6581], ["Sc", 0.7782, 0.1633, 0.87], ["O", 0.5053, 0.0061, 0.963], ["O", 0.1472, 0.3347, 0.6598], ["O", 0.7711, 0.9925, 0.899], ["O", 0.3685, 0.8456, 0.8331], ["O", 0.8324, 0.4927, 0.9088], ["O", 0.8569, 0.3622, 0.8465], ["Sn", 0.6515, 0.5018, 0.6842], ["O", 0.5077, 0.5051, 0.9633], ["Sn", 0.6875, 0.8051, 0.8107], ["Sn", 0.989, 0.5305, 0.8754], ["O", 0.5808, 0.3846, 0.8509], ["O", 0.8015, 0.3004, 0.7119], ["Sn", 0.2732, 0.3295, 0.7551], ["O", 0.1518, 0.4826, 0.856], ["O", 0.1757, 0.8294, 0.6594], ["O", 0.8157, 0.6515, 0.6588], ["O", 0.6648, 0.9549, 0.7067], ["O", 0.346, 0.6729, 0.9643], ["O", 0.4571, 0.8514, 0.9069], ["Sc", 0.9462, 0.7683, 0.8151], ["O", 0.8912, 0.9141, 0.7917], ["O", 0.5322, 0.311, 0.706], ["Sn", 0.8391, 0.3381, 0.9368], ["O", 0.3224, 0.1769, 0.9625], ["O", 0.3024, 0.3496, 0.8599], ["Sn", 0.5475, 0.0424, 0.8113], ["O", 0.6585, 0.0873, 0.7664], ["Sn", 0.3089, 0.4984, 0.8282], ["Sc", 0.9663, 0.1111, 0.8106], ["Sn", 0.8629, 0.9788, 0.6943], ["Sc", 0.2964, 0.1281, 0.8006], ["Sn", 0.6839, 0.5305, 0.9319], ["O", 0.4764, 0.0579, 0.7174], ["O", 0.0247, 0.8832, 0.9005], ["Sc", 0.5716, 0.4492, 0.8114], ["O", 0.9999, 0.4933, 0.962], ["O", 0.5763, 0.6219, 0.7087], ["Sc", 0.6375, 0.1584, 0.6848], ["O", 0.5946, 0.7771, 0.7674], ["O", 0.4929, 0.369, 0.9135], ["O", 0.7479, 0.6455, 0.7946], ["O", 0.1006, 0.7744, 0.7276], ["O", 0.5533, 0.4514, 0.7624], ["O", 0.6809, 0.3568, 0.9618], ["O", 0.346, 0.3587, 0.8024], ["Sn", 0.2896, 0.6696, 0.9232], ["O", 0.568, 0.0874, 0.8567], ["O", 0.5092, 0.9997, 0.6569], ["Sn", 0.4136, 0.2459, 0.8748], ["Sn", 0.6363, 0.9833, 0.9338], ["O", 0.5009, 0.5129, 0.657], ["Sc", 0.3662, 0.934, 0.8743], ["Sn", 0.6843, 0.6603, 0.7477], ["O", 0.3272, 0.6678, 0.6582], ["Sn", 0.9934, 0.3438, 0.6856], ["O", 0.2082, 0.5618, 0.7979], ["O", 0.6708, 0.3392, 0.6571], ["O", 0.9865, 0.0009, 0.6593], ["O", 0.3374, 0.0624, 0.9038], ["O", 0.1844, 0.197, 0.9113], ["O", 0.6661, 0.8498, 0.9614], ["Sc", 0.5057, 0.7302, 0.684], ["O", 0.8287, 0.8182, 0.8463], ["O", 0.688, 0.1726, 0.9116], ["O", 0.0138, 0.6379, 0.7828], ["O", 0.777, 0.5584, 0.7232], ["Sc", 0.1923, 0.7126, 0.6931], ["O", 0.8283, 0.1749, 0.6586], ["O", 0.6714, 0.6712, 0.9056], ["Sn", 0.1266, 0.3128, 0.8838], ["O", 0.7148, 0.0026, 0.8216], ["O", 0.5245, 0.2139, 0.7972], ["O", 0.3789, 0.7524, 0.7156]]}, "structure_after_r2scan": {"lattice_angstrom": [[9.228, 5.328, 0.0], [-9.228, 5.328, 0.0], [0.0, 0.0, 44.125]], "sites_fractional": [["Si", 0.0011, 0.5008, 0.6219], ["Si", 0.1686, 0.8326, 0.6239], ["Si", 0.9971, 0.9986, 0.6229], ["Si", 0.1636, 0.3321, 0.6232], ["Si", 0.3312, 0.6652, 0.6212], ["Si", 0.3334, 0.1637, 0.6233], ["Si", 0.4984, 0.4998, 0.6206], ["Si", 0.6708, 0.8337, 0.6209], ["Si", 0.4995, 0.9979, 0.6211], ["Si", 0.6677, 0.3334, 0.6202], ["Si", 0.8301, 0.6631, 0.6227], ["Si", 0.8316, 0.1668, 0.6209], ["C", 0.1652, 0.6656, 0.6069], ["C", 0.3312, 0.9973, 0.6072], ["C", 0.1653, 0.1644, 0.6085], ["C", 0.3295, 0.4966, 0.6071], ["C", 0.4998, 0.8302, 0.6069], ["C", 0.4979, 0.3311, 0.6072], ["C", 0.6656, 0.6648, 0.6062], ["C", 0.8331, 0.0007, 0.6067], ["C", 0.6651, 0.1651, 0.6063], ["C", 0.8337, 0.4993, 0.6067], ["C", 0.9982, 0.8308, 0.6088], ["C", 0.998, 0.332, 0.6069], ["Si", 0.1667, 0.6672, 0.5645], ["Si", 0.3331, 0.9999, 0.5647], ["Si", 0.167, 0.1668, 0.5652], ["Si", 0.3327, 0.4996, 0.5645], ["Si", 0.5004, 0.8331, 0.5643], ["Si", 0.4996, 0.333, 0.5644], ["Si", 0.6673, 0.6669, 0.5641], ["Si", 0.8339, 0.0007, 0.5642], ["Si", 0.6669, 0.1669, 0.564], ["Si", 0.8343, 0.5007, 0.5643], ["Si", 0.0003, 0.8332, 0.5653], ["Si", 0.0002, 0.3337, 0.5644], ["C", 0.1667, 0.5, 0.5499], ["C", 0.3333, 0.8333, 0.5499], ["C", 0.1667, 1.0, 0.5499], ["C", 0.3333, 0.3333, 0.5499], ["C", 0.5, 0.6667, 0.5499], ["C", 0.5, 0.1667, 0.5499], ["C", 0.6667, 0.5, 0.5499], ["C", 0.8333, 0.8333, 0.5499], ["C", 0.6667, 1.0, 0.5499], ["C", 0.8333, 0.3333, 0.5499], ["C", 0.0, 0.6667, 0.5499], ["C", 0.0, 0.1667, 0.5499], ["Si", 0.1667, 0.5, 0.5069], ["Si", 0.3333, 0.8333, 0.5069], ["Si", 0.1667, 1.0, 0.5069], ["Si", 0.3333, 0.3333, 0.5069], ["Si", 0.5, 0.6667, 0.5069], ["Si", 0.5, 0.1667, 0.5069], ["Si", 0.6667, 0.5, 0.5069], ["Si", 0.8333, 0.8333, 0.5069], ["Si", 0.6667, 1.0, 0.5069], ["Si", 0.8333, 0.3333, 0.5069], ["Si", 0.0, 0.6667, 0.5069], ["Si", 0.0, 0.1667, 0.5069], ["C", 0.1667, 0.6667, 0.4926], ["C", 0.3333, 0.0, 0.4926], ["C", 0.1667, 0.1667, 0.4926], ["C", 0.3333, 0.5, 0.4926], ["C", 0.5, 0.8333, 0.4926], ["C", 0.5, 0.3333, 0.4926], ["C", 0.6667, 0.6667, 0.4926], ["C", 0.8333, 0.0, 0.4926], ["C", 0.6667, 0.1667, 0.4926], ["C", 0.8333, 0.5, 0.4926], ["C", 0.0, 0.8333, 0.4926], ["C", 0.0, 0.3333, 0.4926], ["Si", 0.1667, 0.6667, 0.4499], ["Si", 0.3333, 0.0, 0.4499], ["Si", 0.1667, 0.1667, 0.4499], ["Si", 0.3333, 0.5, 0.4499], ["Si", 0.5, 0.8333, 0.4499], ["Si", 0.5, 0.3333, 0.4499], ["Si", 0.6667, 0.6667, 0.4499], ["Si", 0.8333, 0.0, 0.4499], ["Si", 0.6667, 0.1667, 0.4499], ["Si", 0.8333, 0.5, 0.4499], ["Si", 0.0, 0.8333, 0.4499], ["Si", 0.0, 0.3333, 0.4499], ["C", 1.0, 0.5, 0.4357], ["C", 0.1667, 0.8333, 0.4357], ["C", 0.0, 0.0, 0.4357], ["C", 0.1667, 0.3333, 0.4357], ["C", 0.3333, 0.6667, 0.4357], ["C", 0.3333, 0.1667, 0.4357], ["C", 0.5, 0.5, 0.4357], ["C", 0.6667, 0.8333, 0.4357], ["C", 0.5, 1.0, 0.4357], ["C", 0.6667, 0.3333, 0.4357], ["C", 0.8333, 0.6667, 0.4357], ["C", 0.8333, 0.1667, 0.4357], ["Si", 1.0, 0.5, 0.3928], ["Si", 0.1667, 0.8333, 0.3928], ["Si", 0.0, 0.0, 0.3928], ["Si", 0.1667, 0.3333, 0.3928], ["Si", 0.3333, 0.6667, 0.3928], ["Si", 0.3333, 0.1667, 0.3928], ["Si", 0.5, 0.5, 0.3928], ["Si", 0.6667, 0.8333, 0.3928], ["Si", 0.5, 1.0, 0.3928], ["Si", 0.6667, 0.3333, 0.3928], ["Si", 0.8333, 0.6667, 0.3928], ["Si", 0.8333, 0.1667, 0.3928], ["C", 0.1667, 0.6667, 0.3785], ["C", 0.3333, 0.0, 0.3785], ["C", 0.1667, 0.1667, 0.3785], ["C", 0.3333, 0.5, 0.3785], ["C", 0.5, 0.8333, 0.3785], ["C", 0.5, 0.3333, 0.3785], ["C", 0.6667, 0.6667, 0.3785], ["C", 0.8333, 0.0, 0.3785], ["C", 0.6667, 0.1667, 0.3785], ["C", 0.8333, 0.5, 0.3785], ["C", 0.0, 0.8333, 0.3785], ["C", 0.0, 0.3333, 0.3785], ["H", 0.1667, 0.6667, 0.3543], ["H", 0.3333, 0.0, 0.3543], ["H", 0.1667, 0.1667, 0.3543], ["H", 0.3333, 0.5, 0.3543], ["H", 0.5, 0.8333, 0.3543], ["H", 0.5, 0.3333, 0.3543], ["H", 0.6667, 0.6667, 0.3543], ["H", 0.8333, 0.0, 0.3543], ["H", 0.6667, 0.1667, 0.3543], ["H", 0.8333, 0.5, 0.3543], ["H", 0.0, 0.8333, 0.3543], ["H", 0.0, 0.3333, 0.3543], ["Si", 0.0013, 0.4998, 0.9988], ["Si", 0.1686, 0.8365, 0.9974], ["Si", 0.0031, 0.001, 0.9982], ["Si", 0.1673, 0.3343, 0.0011], ["Si", 0.3351, 0.6685, 0.0005], ["Si", 0.3322, 0.1676, 1.0], ["Si", 0.503, 0.5037, 0.0007], ["Si", 0.667, 0.8368, 0.9983], ["Si", 0.5013, 0.0015, 0.9993], ["Si", 0.6694, 0.3367, 0.9995], ["Si", 0.8341, 0.6673, 0.9985], ["Si", 0.8342, 0.1664, 0.9999], ["C", 0.1662, 0.6679, 0.013], ["C", 0.3334, 0.001, 0.0135], ["C", 0.1662, 0.1661, 0.0149], ["C", 0.3351, 0.5013, 0.0149], ["C", 0.5005, 0.8345, 0.0145], ["C", 0.5009, 0.3341, 0.0137], ["C", 0.668, 0.6698, 0.0137], ["C", 0.8348, 0.0, 0.0134], ["C", 0.6674, 0.1686, 0.014], ["C", 0.8348, 0.5009, 0.0141], ["C", 0.0003, 0.8325, 0.0133], ["C", 0.9994, 0.333, 0.0144], ["Si", 0.1665, 0.6675, 0.0562], ["Si", 0.3334, 0.0003, 0.0564], ["Si", 0.1665, 0.1664, 0.057], ["Si", 0.3343, 0.5007, 0.0571], ["Si", 0.5008, 0.8339, 0.0568], ["Si", 0.5005, 0.3334, 0.0567], ["Si", 0.6674, 0.6681, 0.0565], ["Si", 0.8342, 0.0002, 0.0563], ["Si", 0.6671, 0.1676, 0.0566], ["Si", 0.8342, 0.5007, 0.0566], ["Si", 0.0005, 0.8334, 0.0561], ["Si", 0.9998, 0.3334, 0.0569], ["C", 0.1667, 0.5, 0.0712], ["C", 0.3333, 0.8333, 0.0712], ["C", 0.1667, 1.0, 0.0712], ["C", 0.3333, 0.3333, 0.0712], ["C", 0.5, 0.6667, 0.0712], ["C", 0.5, 0.1667, 0.0712], ["C", 0.6667, 0.5, 0.0712], ["C", 0.8333, 0.8333, 0.0712], ["C", 0.6667, 1.0, 0.0712], ["C", 0.8333, 0.3333, 0.0712], ["C", 0.0, 0.6667, 0.0712], ["C", 0.0, 0.1667, 0.0712], ["Si", 0.1667, 0.5, 0.1141], ["Si", 0.3333, 0.8333, 0.1141], ["Si", 0.1667, 1.0, 0.1141], ["Si", 0.3333, 0.3333, 0.1141], ["Si", 0.5, 0.6667, 0.1141], ["Si", 0.5, 0.1667, 0.1141], ["Si", 0.6667, 0.5, 0.1141], ["Si", 0.8333, 0.8333, 0.1141], ["Si", 0.6667, 1.0, 0.1141], ["Si", 0.8333, 0.3333, 0.1141], ["Si", 0.0, 0.6667, 0.1141], ["Si", 0.0, 0.1667, 0.1141], ["C", 0.1667, 0.6667, 0.1284], ["C", 0.3333, 0.0, 0.1284], ["C", 0.1667, 0.1667, 0.1284], ["C", 0.3333, 0.5, 0.1284], ["C", 0.5, 0.8333, 0.1284], ["C", 0.5, 0.3333, 0.1284], ["C", 0.6667, 0.6667, 0.1284], ["C", 0.8333, 0.0, 0.1284], ["C", 0.6667, 0.1667, 0.1284], ["C", 0.8333, 0.5, 0.1284], ["C", 0.0, 0.8333, 0.1284], ["C", 0.0, 0.3333, 0.1284], ["Si", 0.1667, 0.6667, 0.1712], ["Si", 0.3333, 0.0, 0.1712], ["Si", 0.1667, 0.1667, 0.1712], ["Si", 0.3333, 0.5, 0.1712], ["Si", 0.5, 0.8333, 0.1712], ["Si", 0.5, 0.3333, 0.1712], ["Si", 0.6667, 0.6667, 0.1712], ["Si", 0.8333, 0.0, 0.1712], ["Si", 0.6667, 0.1667, 0.1712], ["Si", 0.8333, 0.5, 0.1712], ["Si", 0.0, 0.8333, 0.1712], ["Si", 0.0, 0.3333, 0.1712], ["C", 1.0, 0.5, 0.1853], ["C", 0.1667, 0.8333, 0.1853], ["C", 0.0, 0.0, 0.1853], ["C", 0.1667, 0.3333, 0.1853], ["C", 0.3333, 0.6667, 0.1853], ["C", 0.3333, 0.1667, 0.1853], ["C", 0.5, 0.5, 0.1853], ["C", 0.6667, 0.8333, 0.1853], ["C", 0.5, 1.0, 0.1853], ["C", 0.6667, 0.3333, 0.1853], ["C", 0.8333, 0.6667, 0.1853], ["C", 0.8333, 0.1667, 0.1853], ["Si", 1.0, 0.5, 0.2282], ["Si", 0.1667, 0.8333, 0.2282], ["Si", 0.0, 0.0, 0.2282], ["Si", 0.1667, 0.3333, 0.2282], ["Si", 0.3333, 0.6667, 0.2282], ["Si", 0.3333, 0.1667, 0.2282], ["Si", 0.5, 0.5, 0.2282], ["Si", 0.6667, 0.8333, 0.2282], ["Si", 0.5, 1.0, 0.2282], ["Si", 0.6667, 0.3333, 0.2282], ["Si", 0.8333, 0.6667, 0.2282], ["Si", 0.8333, 0.1667, 0.2282], ["C", 0.1667, 0.6667, 0.2425], ["C", 0.3333, 0.0, 0.2425], ["C", 0.1667, 0.1667, 0.2425], ["C", 0.3333, 0.5, 0.2425], ["C", 0.5, 0.8333, 0.2425], ["C", 0.5, 0.3333, 0.2425], ["C", 0.6667, 0.6667, 0.2425], ["C", 0.8333, 0.0, 0.2425], ["C", 0.6667, 0.1667, 0.2425], ["C", 0.8333, 0.5, 0.2425], ["C", 0.0, 0.8333, 0.2425], ["C", 0.0, 0.3333, 0.2425], ["H", 0.1667, 0.6667, 0.2668], ["H", 0.3333, 0.0, 0.2668], ["H", 0.1667, 0.1667, 0.2668], ["H", 0.3333, 0.5, 0.2668], ["H", 0.5, 0.8333, 0.2668], ["H", 0.5, 0.3333, 0.2668], ["H", 0.6667, 0.6667, 0.2668], ["H", 0.8333, 0.0, 0.2668], ["H", 0.6667, 0.1667, 0.2668], ["H", 0.8333, 0.5, 0.2668], ["H", 0.0, 0.8333, 0.2668], ["H", 0.0, 0.3333, 0.2668], ["O", 0.9721, 0.3399, 0.9018], ["Sn", 0.5231, 0.891, 0.7416], ["Sn", 0.3292, 0.3502, 0.9394], ["Sn", 0.8318, 0.8387, 0.8908], ["Sc", 0.8543, 0.2066, 0.7506], ["Sc", 0.9559, 0.4227, 0.8062], ["O", 0.013, 0.0001, 0.9618], ["Sc", 0.0652, 0.913, 0.7485], ["O", 0.1754, 0.8463, 0.9604], ["O", 0.0179, 0.6373, 0.8387], ["O", 0.9602, 0.1622, 0.7143], ["Sn", 0.3354, 0.1094, 0.7033], ["Sn", 0.1611, 0.995, 0.9335], ["O", 0.1603, 0.6852, 0.8949], ["O", 0.9725, 0.1438, 0.8564], ["O", 0.6828, 0.8335, 0.6577], ["O", 0.9664, 0.2517, 0.7899], ["O", 0.3062, 0.0648, 0.8452], ["O", 0.0868, 0.495, 0.7152], ["O", 0.824, 0.1627, 0.9626], ["Sn", 0.2175, 0.7358, 0.7994], ["O", 0.1716, 0.3389, 0.9648], ["O", 0.3497, 0.153, 0.7513], ["O", 0.132, 0.0331, 0.7125], ["O", 0.1497, 0.8872, 0.7948], ["O", 0.8134, 0.3634, 0.7693], ["O", 0.5206, 0.6062, 0.8274], ["O", 0.8604, 0.8364, 0.7297], ["O", 0.2839, 0.4777, 0.9112], ["O", 0.3367, 0.1607, 0.6598], ["Sc", 0.951, 0.5415, 0.7387], ["O", 0.126, 0.1167, 0.781], ["O", 0.3991, 0.8767, 0.7773], ["Sc", 0.5883, 0.2638, 0.7513], ["O", 0.8247, 0.6583, 0.962], ["O", 0.0083, 0.5003, 0.659], ["Sc", 0.7723, 0.1448, 0.8699], ["O", 0.504, 0.0018, 0.963], ["O", 0.149, 0.3302, 0.6597], ["O", 0.7646, 0.977, 0.8993], ["O", 0.3608, 0.8277, 0.833], ["O", 0.8307, 0.4814, 0.9086], ["O", 0.8537, 0.3428, 0.8467], ["Sn", 0.6502, 0.4893, 0.6841], ["O", 0.5069, 0.4997, 0.9631], ["Sn", 0.6874, 0.7859, 0.8104], ["Sn", 0.9845, 0.5131, 0.875], ["O", 0.5784, 0.3653, 0.851], ["O", 0.8053, 0.2908, 0.7127], ["Sn", 0.2767, 0.3099, 0.7552], ["O", 0.1484, 0.4634, 0.8553], ["O", 0.178, 0.8259, 0.6602], ["O", 0.8127, 0.6458, 0.6593], ["O", 0.6683, 0.9389, 0.7074], ["O", 0.3438, 0.6672, 0.9642], ["O", 0.4509, 0.8404, 0.9074], ["Sc", 0.9469, 0.7511, 0.8146], ["O", 0.8917, 0.8962, 0.7919], ["O", 0.5337, 0.2944, 0.7058], ["Sn", 0.8391, 0.3294, 0.9369], ["O", 0.3216, 0.1716, 0.9626], ["O", 0.2984, 0.3315, 0.8604], ["Sn", 0.5442, 0.0186, 0.8114], ["O", 0.6583, 0.0687, 0.7667], ["Sn", 0.3082, 0.4787, 0.8282], ["Sc", 0.9673, 0.0921, 0.8113], ["Sn", 0.8642, 0.9624, 0.695], ["Sc", 0.2952, 0.1076, 0.8008], ["Sn", 0.6831, 0.5201, 0.9319], ["O", 0.4817, 0.0458, 0.7184], ["O", 0.0223, 0.8742, 0.9013], ["Sc", 0.5718, 0.4295, 0.8111], ["O", 0.999, 0.4878, 0.9619], ["O", 0.5752, 0.6042, 0.7095], ["Sc", 0.6403, 0.1554, 0.6848], ["O", 0.5968, 0.758, 0.7673], ["O", 0.4914, 0.3589, 0.9135], ["O", 0.7478, 0.6262, 0.7945], ["O", 0.0998, 0.755, 0.7276], ["O", 0.554, 0.4289, 0.7625], ["O", 0.6804, 0.3499, 0.9616], ["O", 0.3473, 0.3403, 0.8028], ["Sn", 0.2846, 0.6571, 0.9232], ["O", 0.5634, 0.0667, 0.8566], ["O", 0.5074, 0.9998, 0.6573], ["Sn", 0.4116, 0.2316, 0.8752], ["Sn", 0.6304, 0.973, 0.9338], ["O", 0.5003, 0.5071, 0.6575], ["Sc", 0.3581, 0.9191, 0.8739], ["Sn", 0.6846, 0.6401, 0.748], ["O", 0.3298, 0.664, 0.658], ["Sn", 0.9938, 0.3313, 0.6855], ["O", 0.2085, 0.5416, 0.798], ["O", 0.673, 0.3351, 0.6572], ["O", 0.9859, 0.9973, 0.6594], ["O", 0.3344, 0.0505, 0.9041], ["O", 0.181, 0.1869, 0.9124], ["O", 0.6639, 0.8438, 0.9616], ["Sc", 0.5049, 0.7108, 0.6839], ["O", 0.8284, 0.8007, 0.8464], ["O", 0.688, 0.1629, 0.9117], ["O", 0.0143, 0.6169, 0.7823], ["O", 0.7784, 0.5442, 0.7226], ["Sc", 0.1916, 0.697, 0.6922], ["O", 0.8267, 0.1722, 0.6585], ["O", 0.6715, 0.6594, 0.9053], ["Sn", 0.1226, 0.2973, 0.8839], ["O", 0.7105, 0.9802, 0.8221], ["O", 0.521, 0.1896, 0.7974], ["O", 0.3798, 0.7381, 0.715]]}, "definitions": "The barrier for holes is the channel's valence edge less the insulator's, and that for electrons is the insulator's conduction edge less the channel's. By our own rule, the glass's valence edge passes over one filled level for every 20 anions, which in oxides usually puts it 0.2 to 0.7 eV under the highest, and with nitrogen can put it further. Its conduction edge passes over up to as many empty levels that are spread over fewer than ten atoms.", "run_times": ["r²SCAN and HSE06 on the channel's crystal (8 atoms): 8 s on 16 vCPUs (Intel Xeon).", "melt, quench and vibrations of the glass with PET-MAD, 6 runs (112 atoms): 2,767 to 2,899 s each on 4 vCPUs (AMD EPYC).", "r²SCAN relaxation of the glass in the DFT code, 6 runs (112 atoms): 122 to 1,559 s each on 16 vCPUs (AMD EPYC, Intel Xeon).", "levels of the glass in the DFT code, once with HSE06 and twice with dielectric-dependent PBE0, 6 runs (112 atoms): 342 to 696 s each on 16 vCPUs (AMD EPYC, Intel Xeon).", "melt and quench of the insulator on the channel with PET-MAD, 10 runs (278 atoms): 900 to 1,630 s each on 16 vCPUs (AMD EPYC, Intel Xeon).", "r²SCAN relaxation of the stack in the DFT code, 10 runs (374 atoms): 197 to 1,348 s each on 16 vCPUs (Intel Xeon)."]}